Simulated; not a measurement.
{"formula": "YAuSn", "space_group": "P6_3mc", "property": "Mössbauer parameters", "of": {"nucleus": "119Sn"}, "method": {"name": "r²SCAN", "program": "dft", "known_error": "In our tests its isomer shifts missed 27 measured ones by 0.12 mm/s on average, and its splittings were typically a quarter off, and too large for tin(II)."}, "notes": ["The parameters are for atoms at rest. Velocities are for the γ ray of 23.87 keV. The splitting has the sign of eQVzz, for the excited level's tabulated quadrupole moment Q of −132 mb (Stone, IAEA, INDC(NDS)-0833, 2021).", "The isomer shift is against CaSnO₃ or SnO₂, from the density at the nucleus by a straight line that is fitted to the measured shifts of 27 sites. How well it ranks similar crystals hasn't been tested.", "Spin–orbit coupling is left out, which can move the gradients at and beside Au and Sn. In our tests it moved some heavy elements' by next to nothing, and Bi's in Bi₂Se₃ by over half.", "The remaining notes are on the crystal's structure and ground state.", "A real form can lie above another if it is made at high pressure or temperature. DFT can also misrank two forms, as r²SCAN puts rutile above anatase, and hcp Co above bcc."], "structure": {"cell": {"a": 4.669, "c": 7.481}, "sites": [["Y", "2a", 0, 0, 0], ["Au", "2b", "1/3", "2/3", 0.1711], ["Sn", "2b", "1/3", "2/3", 0.775]], "relaxed_in": "r²SCAN", "starting_structure": "a measured one from the Crystallography Open Database"}, "values": {"sites": {"Sn": {"isomer_shift_mm_per_s": 1.69, "quadrupole_splitting_mm_per_s": -0.72, "Vzz_1e21_V_per_m2": 8.65, "asymmetry": 0, "Vzz_axis": "along c (towards a neighbouring Au)"}}}, "ground_state": {"method": "r²SCAN", "program": "dft", "energy_above_hull_meV_per_atom": 51, "magnetic_order": "none"}, "notes_on_the_results": {"notes": ["By Löwdin's projections, Sn's valence shell holds 1.42 s and 3.31 p electrons, of which the p orbital along the axis of Vzz holds 1.03 electrons, and the two across it 1.14 each on average. These counts move charge from anions to cations, so they compare only between sites with like neighbours, and to about 0.03 electron. In our tests an imbalance of under 0.2 electron followed the gradient poorly. In a few test crystals an s electron was worth about +3.6 mm/s of shift, and a p electron −0.4.", "The remaining notes are on the crystal's structure and ground state.", "The crystal lies 51 meV per atom above another structure of this formula, one built by analogy with a form of HoAuSn, in space group F-43m."]}, "run_times": {"this_property": ["r²SCAN single point with electric field gradients, 2 runs (6 atoms): 21 s (3,300 k-points) and 35 s (1,764 k-points) on 4 vCPUs (AMD EPYC).", "r²SCAN single point (6 atoms, 847 k-points): 10 s on 4 vCPUs (AMD EPYC).", "Together these used 4.4 vCPU-minutes."]}}